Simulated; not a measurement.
{"formula": "Tl5LaCl8", "space_group": "I-4", "property": "effective masses", "method": {"name": "r²SCAN+rVV10 without spin–orbit coupling or phonons, as the bare bands' conductivity masses, averaged over each edge's carriers at 300 K", "program": "The DFT code and BoltzTraP2 26.3.1", "known_error": "Without spin–orbit coupling, masses in compounds of Tl, Pb, Bi, Po or At can be far off, and in our tests on two lead chalcogenides were about four times the measured ones or more."}, "notes": ["A carrier's mass is the harmonic mean over directions.", "The distance to the next band is the least at one k-point, among the states within 0.1 eV of the edge.", "Spin–orbit coupling on its heavy atoms can change the masses markedly.", "Coordinates of k are in the reciprocal axes of the conventional cell.", "The remaining notes are on the crystal's structure and ground state.", "Without spin–orbit coupling, the gap in r²SCAN+rVV10 of a halide of Tl or Pb is typically about 10% too narrow.", "With spin–orbit coupling a gap in r²SCAN+rVV10 is usually too narrow, so it needn't be nearer the real one than the gap without."], "values": {"electron_mass_mₑ": 1.7, "electron_masses_by_direction_mₑ": {"in the ab plane": 3.6, "along c": 0.8}, "electron_density_of_states_mass_mₑ": 2.6, "effective_density_of_conduction_states_at_300_K_per_cm3": 1.1e+20, "conduction_bottom_at": "zone-boundary point k = (0.5, 0.5, 0)", "distance_to_the_next_conduction_band_eV": 0.09, "hole_mass_mₑ": 1.7, "hole_masses_by_direction_mₑ": {"in the ab plane": 2.2, "along c": 1.2}, "hole_density_of_states_mass_mₑ": 4.9, "effective_density_of_valence_states_at_300_K_per_cm3": 2.7e+20, "valence_top_at": "zone-boundary point k = (0.5, 0.5, 0.5)", "distance_to_the_next_valence_band_eV": 0.0}, "structure": {"cell": {"a": 9.177, "c": 9.438}, "sites": [["Tl", "2a", 0, 0, 0], ["Tl", "8g", 0.1131, 0.258, 0.6406], ["La", "2c", 0, 0.5, 0.25], ["Cl", "8g", 0.0686, 0.3313, 0.9911], ["Cl", "8g", 0.0743, 0.2019, 0.3216]], "relaxed_in": "r²SCAN+rVV10", "starting_structure": "a calculated one from the Alexandria database"}, "ground_state": {"method": "r²SCAN+rVV10", "program": "dft", "energy_above_hull_meV_per_atom": 9, "magnetic_order": "none"}, "run_times": {"this_property": ["r²SCAN+rVV10 single point with band energies, 2 runs (14 atoms, 3×3×3 k-mesh): 12 s (bands at 1 k-point) and 35 s (bands at 21 k-points) on 4 vCPUs (Intel Xeon).", "r²SCAN+rVV10 single point with band energies, 5 runs (14 atoms, 3×3×3 k-mesh): from 14 s (bands at 262 k-points) to 59 s (bands at 320 k-points) on 16 vCPUs, summing to 2.7 min.", "BoltzTraP2, band interpolation and Boltzmann transport (14 atoms, 11 bands, 481 irreducible k-points): 12 s on 4 vCPUs (AMD EPYC).", "Together these used 47 vCPU-minutes."]}}